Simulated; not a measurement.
{"formula": "Ti2PTe2", "space_group": "R-3m", "property": "optical response and colour of a metal", "method": {"name": "r²SCAN+rVV10", "program": "dft", "known_error": "In our tests on 21 metals, its reflectance near 633 nm missed the measured one by 4 percentage points in the median, but by 19 to 28 in copper, TiN and AuAl₂, and in an earlier test by 38 in VN."}, "notes": ["The spectrum is that of independent particles, without local fields or spin–orbit coupling. The free electrons' damping isn't calculated, but taken as 0.1 eV. The transitions between bands are smeared by 0.1 eV, and their lifetimes, which would smooth peaks and dips, are left out.", "A reflectance is a flat surface's at normal incidence, and the colour is that of its mirror reflection in daylight. They and ε are means over polarisations. The film is free-standing and has that mean ε, and the sunlight is AM1.5G. The sphere is far smaller than the wavelength, and a value for a range is a mean over photon energy. The dip is the lowest clear local minimum from 390 to 750 nm, and its place is only rough.", "Local fields would change ε most for light polarised perpendicular to its layers.", "The lowest plasmon is taken as the first energy at which ε₁ rises through zero with an ε₂ under 2, or under 5 if that zero is sharp. The strongest peak of energy loss can lie far higher. Over 8 eV ε₁ often grazes zero, so the plasmon can be many eV wide, and another zero could have counted. Its energy hasn't been tested against measurement."], "values": {"unscreened_plasma_energy_of_free_electrons_eV": 3.21, "least_unscreened_plasma_energy_over_polarisations_eV": 1.62, "polarisation_of_plasmon_and_onset": "across c", "lowest_plasmon_eV": 18.59, "interband_onset_eV": null, "reflectance_percent": {"450 nm": 50, "550 nm": 46, "633 nm": 47, "650 nm": 48}, "permittivity_at_633_nm": {"ε1": 7.8, "ε2": 18}, "dip_in_reflectance": {"wavelength_nm": 580, "reflectance_percent": 45}, "interband_ε2": {"0.5 eV": 14, "0.75 eV": 11, "1 eV": 6.9, "1.25 eV": 10, "1.5 eV": 16, "2 eV": 17, "3 eV": 19, "5 eV": 7.3}, "colour_CIELAB": {"L*": 73, "a*": 2, "b*": -3, "C*": 4}, "sunlight_absorbed_by_an_opaque_piece_percent": 53, "daylight_through_a_10_nm_film_percent": 26, "width_of_hyperbolic_range_eV": 0.0, "absorption_of_a_small_sphere_in_water_um2_per_um3": {"400 to 700 nm": 11, "700 to 1350 nm": 4.3}, "mean_interband_ε2_from_800_to_2500_nm": 11}, "structure": {"cell": {"a": 3.637, "c": 28.968}, "sites": [["Ti", "6c", 0, 0, 0.379], ["P", "3a", 0, 0, 0], ["Te", "6c", 0, 0, 0.2253]], "relaxed_in": "r²SCAN+rVV10", "starting_structure": "a calculated one from the Materials Project"}, "ground_state": {"method": "r²SCAN+rVV10", "program": "dft", "energy_above_hull_meV_per_atom": 0, "magnetic_order": "none"}, "notes_on_the_results": {"notes": ["The free electrons' plasma energy is 3.21 eV (3.8 across c and 1.6 along c). The plasmon is given for light polarised across c, where the crystal conducts best. That polarisation's ε₁ first rises through zero at 0.96 eV, but with an ε₂ of 11 that is too damped to count as a plasmon. The lowest zero that is sharp, or has little loss, is the plasmon at 18.59 eV. By axis, the lowest plasmons are: none under 8 eV (a zero at 0.96 eV is too damped) across c and 6.85 eV (a zero at 0.47 eV is too damped) along c.", "Up to 8 eV, the mean ε₂ of the transitions between bands has local peaks of 15 at 0.6 eV, 20 at 1.8 eV and 19 at 2.7 eV. For light polarised across c, the ε₂ of the transitions between bands is already over 1 at 0.3 eV, the lowest energy that is looked at, so no onset is given. A clear window, in which it stays under 1 just above the plasmon, is looked for only where the plasmon lies under 5 eV.", "At 633 nm, depending on the polarisation, it reflects 46% across c and 50% along c, a contrast of 4 points.", "Between 0.5 and 5 eV, a small sphere of it in water absorbs with its most prominent peak at 4.26 eV, where its cross-section for each volume is 64 μm² per μm³ and ε is −2.5 + 5.9i for the polarisation that absorbs most. The sphere's plasmon needs ε₁ near −3.5 and a small ε₂.", "From 4.85 eV to 5.74 eV, ε₁ is negative for one polarisation and positive for another, and that is the widest of several such stretches. But to count as hyperbolic it has to be larger in size than ε₂ in both, and no such range is 0.05 eV wide. Within that stretch it comes nearest at 5.36 eV, where ε is −0.89 + 6.4i across c and 0.80 + 7.3i along c."]}, "run_times": {"this_property": ["r²SCAN+rVV10 single point with independent-particle optics (5 atoms, 675 k-points, 42 empty bands, k·p interpolation between the k-points): 3.0 min on 4 vCPUs (AMD EPYC)."]}}